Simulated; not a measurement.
{"formula": "Ba3SrMo4O16", "space_group": "P1", "property": "elastic stiffness", "method": {"name": "r²SCAN, from the stresses under strains of about 1% with the atoms relaxed, at 0 K", "program": "dft", "known_error": "In our tests of r²SCAN on semiconductors and insulators without moments, the bulk modulus was typically 6% from the measured one (167 crystals), and the shear modulus 4%, mostly too high (57)."}, "notes": ["The constants are the independent ones, in Voigt's notation, with x along a and y in the plane of a and b.", "The first three moduli are a polycrystal's, as Hill's means of Reuss's and Voigt's bounds, and they give the sound speeds and the Debye temperature. The hydrostatic bulk modulus is a single crystal's, in the limit of zero pressure. The minimum conductivity is Cahill's estimate of what vibrations alone would carry in the same solid fully disordered, at high temperature, and isn't the crystal's.", "An elastically stable crystal can still have unstable vibrations.", "The remaining notes are on the crystal's structure and ground state.", "In a wide-gap oxide of Ti, V, Nb, Ta, Mo or W, the gap in r²SCAN is typically 0 to 15% below the measured edge of absorption, by our tests."], "values": {"bulk_modulus_GPa": 65.4, "shear_modulus_GPa": 27.5, "young_modulus_GPa": 72.3, "poisson_ratio": 0.32, "elastically_stable": true, "elastic_constants_GPa": {"C11": 103, "C12": 47.7, "C13": 55.3, "C22": 93.5, "C23": 43.7, "C33": 103, "C44": 27.4, "C55": 35.6, "C66": 30.9, "C14": -4.7, "C15": 10.8, "C16": -4.7, "C24": -4.4, "C25": -1.8, "C26": 0.8, "C34": -0.1, "C35": -9.1, "C36": 4.1, "C45": 4.0, "C46": -1.6, "C56": -2.6}, "density_g_per_cm3": 4.86, "hydrostatic_bulk_modulus_GPa": 65.0, "bulk_modulus_bounds_GPa": [65.0, 65.9], "shear_modulus_bounds_GPa": [26.0, 29.0], "universal_anisotropy_index": 0.58, "bulk_over_shear_modulus": 2.38, "young_moduli_along_x_y_z_GPa": [56.6, 66.4, 62.0], "linear_compressibilities_along_x_y_z_per_TPa": [4.35, 6.38, 4.65], "longitudinal_sound_speed_km_per_s": 4.58, "transverse_sound_speed_km_per_s": 2.38, "mean_sound_speed_km_per_s": 2.66, "debye_temperature_K": 313, "minimum_lattice_thermal_conductivity_W_per_m_K": 0.81}, "structure": {"cell": {"a": 5.561, "b": 7.418, "c": 10.814, "alpha": 72.61, "beta": 75.07, "gamma": 68}, "sites": [["Ba", "1a", 0, 0, 0], ["Ba", "1a", 0.0032, 0.5022, 0.4957], ["Ba", "1a", 0.7504, 0.6244, 0.8725], ["Sr", "1a", 0.7507, 0.1268, 0.3742], ["Mo", "1a", 0.2505, 0.3705, 0.1279], ["Mo", "1a", 0.2509, 0.8815, 0.6182], ["Mo", "1a", 0.5009, 0.755, 0.2526], ["Mo", "1a", 0.5023, 0.2474, 0.743], ["O", "1a", 0.0366, 0.1095, 0.5401], ["O", "1a", 0.0513, 0.6073, 0.0522], ["O", "1a", 0.081, 0.1981, 0.1547], ["O", "1a", 0.1098, 0.6926, 0.6445], ["O", "1a", 0.1848, 0.8163, 0.3503], ["O", "1a", 0.19, 0.3037, 0.8444], ["O", "1a", 0.2941, 0.8854, 0.774], ["O", "1a", 0.3152, 0.3676, 0.2806], ["O", "1a", 0.461, 0.7572, 0.0948], ["O", "1a", 0.4605, 0.2431, 0.5867], ["O", "1a", 0.5539, 0.3141, 0.0201], ["O", "1a", 0.5649, 0.8333, 0.5175], ["O", "1a", 0.6545, 0.4285, 0.7215], ["O", "1a", 0.6596, 0.9318, 0.2333], ["O", "1a", 0.6961, 0.5156, 0.3288], ["O", "1a", 0.7055, 0.0152, 0.8218]], "relaxed_in": "r²SCAN", "starting_structure": "a calculated one from the Materials Project"}, "ground_state": {"method": "r²SCAN", "program": "dft", "energy_above_hull_meV_per_atom": 5, "magnetic_order": "none"}, "run_times": {"this_property": ["r²SCAN relaxation in a fixed cell for the elastic constants, 13 runs (24 atoms, 60 k-points): from 29 s (5 steps) to 55 s (6 steps) on 16 vCPUs (AMD EPYC), summing to 9.7 min."]}}